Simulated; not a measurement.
{"formula": "Be2SnSiAs4", "space_group": "I-4", "property": "doping limits", "method": {"name": "r²SCAN supercells of the charged native defects, at one k-point, corrected for their size, and set against HSE06's band edges", "program": "VASP 6.6.1, with our DFT code for the band edges and the permittivity, and pydefect 0.10.1 for the correction", "known_error": "Where two crystals' limits differed by 0.75 eV or more, the one with the lower value had reached the higher measured carrier density in 26 of 26 p-type pairs, mostly against three oxides, and 36 of 47 n-type ones, and in wide gaps the limits can be too hopeful by 0.7 eV or more."}, "notes": ["The limits are from vacancies of Be, Sn, Si and As; the vacancy of a whole SiAs₄ ion; interstitial Be, Sn, Si and As; the antisites As on Be, As on Si, As on Sn, Be on As, Si on Be, Sn on Be, Be on Si, Be on Sn, Si on As, Sn on As and Sn on Si. Net charges are in brackets, with any spin. With its electrons paired, each is taken at its usual charges, or, if it has none, at growing charges of both signs, up to one that is too great for it, and beyond 4 only as far as its ions' full charges lead. Unpaired electrons are tried where one of those states has a level for them. A listed state needn't be the defect's stable one anywhere in the gap, and at a high charge may include carriers that the host traps beside it. No molecular ion was calculated as an interstitial. The supercell has 48 atoms, and its images lie 10.2 Å apart. There, at one mean-value k-point, away from Γ, VASP relaxed 99 defect structures with PBEsol, and then, with r²SCAN, each defect's best at each charge that it held. A relaxation stops, often at its first step in the second functional, once it is predicted to gain under 4 meV more in the first or 8 meV in the second, and that gain is counted. One that runs out of steps may have up to 50 meV left. The size correction (after Kumagai and Oba) uses a static permittivity of 12.0 to 12.1 by axis.", "A limit is the Fermi level at which the first of these native defects costs nothing, and says nothing of whether a dopant dissolves or is shallow.", "The remaining notes are on the crystal's structure and ground state.", "With spin–orbit coupling a gap in r²SCAN is usually too narrow, so it needn't be nearer the real one than the gap without."], "caution": "Some of these results are doubtful; see the notes after them.", "structure": {"cell": {"a": 5.475, "c": 10.974}, "sites": [["Be", "2a", 0, 0, 0], ["Be", "2c", 0, 0.5, 0.25], ["Sn", "2b", 0, 0, 0.5], ["Si", "2d", 0, 0.5, 0.75], ["As", "8g", 0.2164, 0.23, 0.1322]], "relaxed_in": "r²SCAN", "starting_structure": "a calculated one from the Open Quantum Materials Database"}, "values": {"host_band_gap_eV": 1.31, "p_type_limit_above_valence_band_eV": -0.39, "n_type_limit_below_conduction_band_eV": 0.1, "growth_for_these_limits": "the best for each doping"}, "ground_state": {"method": "r²SCAN", "program": "our DFT code", "energy_above_hull_meV_per_atom": 14, "magnetic_order": "none"}, "notes_on_the_results": {"notes": ["Aligned by the mean electrostatic potential, HSE06's valence-band top lies 0.21 eV below r²SCAN's, and its conduction-band bottom 0.15 eV above r²SCAN's, whose gap is 0.95 eV with the supercell's settings. These values leave out spin–orbit coupling, which narrows the ground state's gap by 0.10 eV. The chemical potentials are bounded by the crystal's competing phases, calculated in our DFT code with r²SCAN at 0 K. Any lower form of its own formula is ignored. These energies put the crystal 14 meV per atom above its competing phases of other formulas, which is within the functional's error, so it is taken as level with them, which narrows the chemical potentials' range or fixes them.", "p-type limit: −0.39 eV, counted from the valence-band top into the gap, and so inside the band. Only with the Fermi level there would Si on Be (2+) cost nothing. This is with chemical potentials, counted from the elements at 0 K, of −0.10 eV for Be, −0.29 eV for Sn, −0.47 eV for Si and −0.31 eV for As, in equilibrium with solid BeSiAs₂ from the Materials Project, solid BeSnAs₂ from the Materials Project, solid Be₃As₂ from our own calculations and solid BeAs₂ (structure by analogy). The limit depends on how stable solid Be₃As₂ and solid BeAs₂ really are, for which only a predicted structure was used.", "In that growth, with the Fermi level at the valence-band top, the formation energies, in the order in which the donors would pin it, are 0.78 eV for Si on Be (2+), 0.40 eV for As on Sn (+), 0.81 eV for Sn on Be (2+), 0.47 eV for As on Si (+), 2.15 eV for As on Be (3+), 1.53 eV for interstitial Be (2+), 2.01 eV for As on Be (2+, spin 1/2), 4.08 eV for interstitial As (3+), 5.63 eV for interstitial Si (4+), 10.36 eV for the SiAs₄ vacancy (7+, spin 1/2), 5.92 eV for interstitial Sn (4+), 8.97 eV for the SiAs₄ vacancy (6+), 12.12 eV for the SiAs₄ vacancy (8+), 4.57 eV for interstitial Sn (3+, spin 1/2), 7.77 eV for the SiAs₄ vacancy (5+, spin 1/2), 4.67 eV for interstitial Si (3+, spin 1/2), 6.46 eV for the SiAs₄ vacancy (4+), 3.36 eV for interstitial Si (2+), 3.44 eV for interstitial As (2+, spin 1/2), 5.71 eV for the SiAs₄ vacancy (3+, spin 1/2), 2.00 eV for the As vacancy (+), 4.07 eV for interstitial Sn (2+), 2.15 eV for As on Be (+), 2.66 eV for Be on As (+), 5.47 eV for the SiAs₄ vacancy (2+), 2.86 eV for interstitial As (+), 4.18 eV for interstitial Si (+, spin 1/2), 4.74 eV for the SiAs₄ vacancy (+, spin 1/2) and 5.07 eV for interstitial Sn (+, spin 1/2). Where a defect costs more at a greater charge, by these energies it never takes that charge with the Fermi level in the gap. Si on Be (2+) has 4 As at 2.36 Å, where Be had 4 As at 2.26 Å.", "n-type limit: 0.10 eV, counted from the conduction-band bottom into the gap. With the Fermi level there, Be on Si (2−) costs nothing. By HSE06's edges that is too near the edge to tell whether n-type doping is hindered. This is with chemical potentials, counted from the elements at 0 K, of −0.85 eV for Be, −0.15 eV for Sn, −0.33 eV for Si and −0.01 eV for As, in equilibrium with solid BeSiAs₂ from the Materials Project, solid BeSnAs₂ from the Materials Project, solid SiAs₂ from the Materials Project and solid SnAs (structure by analogy). The limit depends on how stable solid SnAs really is, for which only a predicted structure was used.", "In that growth, with the Fermi level at the conduction-band bottom, the formation energies, in the order in which the acceptors would pin it, are −0.19 eV for Be on Si (2−), −0.09 eV for Be on Sn (2−), 0.14 eV for the Be vacancy (2−), 2.47 eV for the Si vacancy (4−), 2.14 eV for the Si vacancy (3−, spin 1/2), 2.86 eV for the Sn vacancy (4−), 2.15 eV for the Sn vacancy (3−, spin 1/2), 0.98 eV for Be on Si (−, spin 1/2), 2.17 eV for the Si vacancy (2−, spin 1), 2.19 eV for the Sn vacancy (2−, spin 1), 1.10 eV for Be on Sn (−, spin 1/2), 1.11 eV for Si on As (−), 1.12 eV for the Be vacancy (−, spin 1/2), 1.46 eV for Sn on As (−), 4.50 eV for Be on As (3−), 3.81 eV for Be on As (2−, spin 1/2), 2.33 eV for the As vacancy (−), 2.56 eV for the Sn vacancy (−, spin 3/2), 2.62 eV for the Si vacancy (−, spin 3/2), 2.84 eV for interstitial As (−) and 3.53 eV for Be on As (−, spin 1). Where a defect costs more at a greater charge, by these energies it never takes that charge with the Fermi level in the gap. Be on Si (2−) has 4 As at 2.29 Å, where Si had 4 As at 2.38 Å.", "The As vacancy (3+), the As vacancy (2+), Be on As (3+) and Be on As (2+) are left out, since each doesn't hold that charge here, and takes electrons from the valence band or from distant atoms. The As vacancy (3−), the As vacancy (2−), interstitial As (3−), interstitial As (2−), Sn on Si (2−) and Sn on Si (−) are left out, since each doesn't hold that charge here, and gives electrons to the conduction band or to distant atoms. Whether a defect holds a charge was tested only in PBEsol or r²SCAN, so a state that is left out might be held with the Fermi level between r²SCAN's band edge and HSE06's. Both limits lie beyond r²SCAN's own band edges, so such a state could pin the Fermi level sooner. A hole or an electron in a wide orbital that is made of a band's own states is taken to move with that band's edge from r²SCAN to HSE06. The formation energies above include that change, which is 0.42 eV for the SiAs₄ vacancy (2+), 0.21 eV for the SiAs₄ vacancy (5+, spin 1/2), 0.21 eV for the SiAs₄ vacancy (3+, spin 1/2), 0.21 eV for the SiAs₄ vacancy (+, spin 1/2), 0.42 eV for interstitial Si (4+), 0.21 eV for interstitial Si (3+, spin 1/2), 0.15 eV for interstitial Si (+, spin 1/2), 0.42 eV for interstitial Sn (4+), 0.15 eV for interstitial Sn (+, spin 1/2), 0.21 eV for the Be vacancy (−, spin 1/2), 0.31 eV for the Sn vacancy (4−), 0.31 eV for Be on As (3−), 0.15 eV for Be on As (2−, spin 1/2), 0.21 eV for Be on Si (−, spin 1/2) and 0.21 eV for Be on Sn (−, spin 1/2).", "The remaining notes are on the crystal's structure and ground state.", "At its size, the gap in r²SCAN is typically 20 to 40% too narrow, by our tests, and can be under half the real one."]}, "run_times": {"this_property": ["Our DFT code, r²SCAN single point (8 atoms, 75 k-points): 7 s on 4 vCPUs (AMD EPYC).", "Our DFT code, HSE06 single point with band energies (8 atoms, 5×5×5 k-mesh, bands at 4 k-points): 92 s on 16 vCPUs (AMD EPYC).", "Our DFT code, r²SCAN single point with band energies (8 atoms, 128 k-points, bands at 4 k-points): 9 s on 4 vCPUs (AMD EPYC).", "Our DFT code, r²SCAN DFPT Γ-point phonons, permittivity and Born charges with their ground state (8 atoms, 128 k-points, 432-point k-mesh for the density and further k-points of its own for the field's response): 82 s on 16 vCPUs (AMD EPYC).", "pydefect, finite-size charge corrections, 155 runs: 2 to 3 s each on 4 vCPUs, summing to 5.3 min.", "Its runs, timed or not, include those on the perfect crystal, and any on an element, but not those behind its hull of competing phases."]}}